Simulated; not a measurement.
{"material": "amorphous Sn₅₂In₂₀W₁₈Zn₁₀ oxide", "nominal_atomic_percent": {"In": 6.71, "O": 66.44, "Sn": 17.45, "W": 6.04, "Zn": 3.36}, "how_its_cells_were_made": "The learned potential PET-MAD-S 1.6 cooled 6 melts of about 99 atoms (starting temperature 3200 to 3800 K) at 69 to 84 K/ps, with its pressure corrected to DFT's, to 45% of their starting temperature, and then to 300 K in a few ps. VASP, in r²SCAN+rVV10 without spin, then relaxed each glass's atoms and volume at 0 K. Springs kept the hot anions from pairing. So fast a quench leaves more disorder than a real glass has, and the composition may really crystallise or unmix.", "cell": "Number 2 of 6. One cell's values scatter about the glass's.", "atoms_in_the_cell": {"In": 6, "O": 65, "Sn": 17, "W": 6, "Zn": 4}, "structure": {"method": "A learned potential's quench, last relaxed in r²SCAN+rVV10 by our DFT code.", "cubic_cell_side_angstrom": 10.904, "positions_angstrom": {"In": [[3.31, 6.19, 4.46], [0.54, 0.8, 10.11], [6.0, 6.59, 2.34], [3.84, 5.48, 10.57], [4.4, 7.84, 8.14], [10.83, 5.09, 9.71]], "O": [[8.9, 4.27, 10.01], [1.61, 4.96, 0.1], [1.61, 2.27, 3.21], [3.27, 7.21, 9.74], [5.54, 5.68, 4.25], [2.94, 10.56, 5.84], [2.54, 7.84, 3.57], [4.04, 9.94, 8.31], [8.29, 0.65, 7.61], [3.79, 3.7, 0.9], [5.94, 4.75, 0.08], [0.07, 10.44, 3.84], [9.25, 1.07, 5.21], [8.41, 9.56, 5.12], [5.17, 3.83, 6.25], [0.57, 2.91, 9.39], [7.81, 5.03, 2.3], [1.69, 8.06, 1.04], [3.48, 3.63, 8.72], [5.76, 10.07, 4.93], [3.36, 4.16, 4.0], [0.59, 8.33, 5.45], [2.14, 1.25, 8.28], [10.05, 6.01, 1.17], [6.0, 2.93, 2.57], [6.01, 8.65, 9.68], [6.98, 10.57, 10.75], [10.3, 3.36, 4.7], [1.18, 4.82, 2.72], [8.17, 9.44, 1.58], [9.4, 1.19, 10.04], [9.57, 2.36, 2.01], [6.85, 3.29, 8.65], [1.72, 1.62, 0.73], [9.32, 9.02, 7.42], [0.17, 10.83, 6.82], [7.46, 2.28, 0.39], [9.58, 5.68, 4.11], [10.52, 7.85, 2.92], [7.99, 6.95, 9.26], [4.49, 1.63, 4.44], [3.93, 6.66, 6.37], [4.09, 6.61, 1.59], [1.2, 9.92, 9.43], [3.88, 10.11, 0.55], [7.56, 3.5, 4.8], [5.48, 8.69, 2.61], [1.96, 2.9, 6.24], [4.94, 1.61, 10.01], [2.19, 8.22, 7.44], [2.26, 10.04, 2.82], [6.39, 7.71, 6.75], [9.87, 6.3, 6.64], [7.5, 7.1, 0.87], [1.42, 5.69, 5.36], [1.21, 4.85, 7.9], [5.29, 1.08, 7.05], [0.21, 6.99, 8.99], [9.64, 3.37, 7.42], [7.61, 5.38, 6.96], [7.77, 7.55, 3.45], [9.14, 9.05, 10.07], [10.51, 10.86, 1.07], [5.36, 5.77, 8.53], [7.68, 0.63, 2.92]], "Sn": [[5.55, 2.78, 0.64], [1.35, 3.82, 4.53], [8.54, 0.59, 0.97], [5.05, 10.52, 9.97], [5.3, 3.56, 4.27], [0.91, 6.75, 7.05], [8.27, 7.41, 7.32], [0.98, 0.6, 2.35], [5.69, 5.77, 6.45], [2.0, 10.2, 7.64], [1.94, 3.46, 1.48], [7.08, 5.18, 9.39], [8.68, 2.23, 3.76], [7.21, 9.56, 3.46], [3.51, 8.63, 1.78], [8.6, 2.38, 8.73], [9.11, 4.5, 5.88]], "W": [[4.61, 0.32, 5.62], [9.31, 10.63, 6.42], [8.99, 6.39, 2.62], [1.91, 3.1, 8.05], [0.86, 8.79, 3.79], [7.62, 8.65, 10.74]], "Zn": [[5.11, 2.75, 8.03], [8.59, 3.77, 1.0], [1.09, 6.37, 1.54], [1.48, 8.09, 10.01]]}}, "density": {"method": "The volume that VASP's r²SCAN+rVV10 gave after the learned potential's quench.", "known_error": "It was 4% from the measured density (root mean square) in 45 oxide glasses and dense films.", "g_per_cm3": 6.55}, "thermal_conductivity": {"method": "Calculated by the harmonic theory of Allen and Feldman, in r²SCAN+rVV10 without spin, by our plane-wave PAW DFT code. That relaxed the cell's atoms again at its volume, to 0.003 eV/Å, and found its force constants by perturbation theory, at 500 eV and Γ. They were interpolated to 4×4×4 wavevectors, with the long-ranged forces of the Born charges. A mode's diffusivity sums its couplings to the others by the heat flux, and we gave that sum's delta function a Gaussian's standard deviation of 1.1 meV, which is four spacings of the lower half of the modes. The modes have Bose–Einstein statistics, and the structure is frozen at every temperature. Anharmonicity, the long free paths of sound waves, any electrons' heat and a film's interfaces are left out.", "known_error": "It usually reads low, and it failed its check on films. For about 55 bulk oxide glasses at room temperature, it gave a median 0.8 of the measured value, and 0.65 to 1.1 for eight in ten. About a quarter of those were measured as diffusivities, which we multiplied by our own heat capacities. For 19 oxide and nitride films the median was 0.8 too, but that range was 0.5 to 1.6, and it predicted the changes between one laboratory's films no better than assuming none. In–Zn and In–Ga–Zn oxides read 0.45 to 0.75, and no oxide of Hf or Zr could be checked. Other temperatures are nearly unchecked, and the cold values can be much lower still, as Si₃N₄'s was at 100 K.", "at_300_k_w_per_m_k": 0.69, "along_x_y_and_z_at_300_k_w_per_m_k": [0.66, 0.734, 0.675], "by_temperature_w_per_m_k": {"100 K": 0.405, "150 K": 0.522, "200 K": 0.599, "250 K": 0.652, "300 K": 0.69, "400 K": 0.737, "500 K": 0.764, "600 K": 0.78}}, "dielectric_response": {"method": "Perturbation theory in r²SCAN+rVV10 by our DFT code, on a shifted 2×2×2 mesh, with the ions' part from the harmonic modes at Γ. One soft mode can dominate that part in a cell.", "known_error": "These weren't themselves checked against measurements. In 356 oxide cells both constants were a median 2% above those of a method in VASP, whose static constant erred by about 25% against measured oxides. That one was 1.6 to 1.8 times too high for five of nine films with much La or Zr, and only 0.4 to 0.6 of the four highest measured constants, those of Nb₂O₅, SrTa₂O₆, LaLuO₃ and a bismuth borate.", "electronic_dielectric_constant": 4.2, "static_dielectric_constant": 14.5, "mean_born_charges_e": {"In": 3.39, "O": -2.05, "Sn": 4.22, "W": 5.34, "Zn": 2.28}}, "run_times": ["r²SCAN+rVV10 relaxation, perturbation theory with a field and Allen–Feldman sums in our DFT code (98 atoms): 687 s on 16 vCPUs (AMD EPYC)."]}